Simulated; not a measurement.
{"formula": "Sr2CaWO6", "space_group": "P2_1/c", "property": "point defect", "of": {"defect": "Li on Ca's site"}, "method": {"name": "r²SCAN supercell at one k-point, searched from several starting structures in PBEsol, corrected for its size, and set against HSE06's band edges", "program": "VASP 6.6.1, with our DFT code for the band edges and the permittivity, and pydefect 0.10.1 for the correction", "known_error": "Twenty-four acceptors' levels were 0.26 eV from measured ones on average, and mostly too deep, and localised holes were up to 0.8 eV too deep; formation energies were 0.5 eV off for Schottky and Frenkel pairs, nearly all in halides, and a like calculation of neutral oxygen vacancies was 0.8 eV off."}, "notes": ["Charges from +1 to −1 were calculated, in a supercell of 80 atoms whose images lie 11.5 Å apart. There, at one mean-value k-point, away from Γ, VASP relaxed nine defect structures with PBEsol, and then, with r²SCAN, the best at each charge that the defect held. A relaxation stops, often at its first step in the second functional, once it is predicted to gain under 4 meV more in the first or 8 meV in the second, and that gain is counted. One that runs out of steps may have up to 50 meV left. The size correction (after Kumagai and Oba) uses a static permittivity of 19 to 21 by axis.", "This Li has no valence electron left to give once the defect's charge is −1, so at +1 the further holes are on the host's atoms. Only the nearest neighbours are listed, so longer bonds may be left out. In such a compound of W, HSE06's gap may be too wide as well as too narrow, and the levels' depths err with it. The edges' error also passes into the formation energies of charged states, and of those with a shallow or localised carrier.", "The remaining notes are on the crystal's structure and ground state.", "In a wide-gap oxide of Ti, V, Nb, Ta, Mo or W, the gap in r²SCAN is typically 0 to 15% below the measured edge of absorption, by our tests."], "caution": "Some of these results are doubtful; see the notes after them.", "structure": {"cell": {"a": 5.759, "b": 5.876, "c": 10.026, "beta": 125.22}, "sites": [["Sr", "4e", 0.2391, 0.0426, 0.7485], ["Ca", "2a", 0, 0, 0], ["W", "2d", 0.5, 0, 0.5], ["O", "4e", 0.1918, 0.1874, 0.4602], ["O", "4e", 0.2691, 0.7325, 0.4524], ["O", "4e", 0.3557, 0.0271, 0.2733]], "relaxed_in": "r²SCAN", "starting_structure": "a measured one from the Crystallography Open Database"}, "values": {"host_band_gap_eV": 4.63, "stable_charges": [1, 0, -1], "transition_levels": [{"charges": "+1/0", "above_valence_band_eV": null, "below_conduction_band_eV": null}, {"charges": "0/-1", "above_valence_band_eV": 1.19, "below_conduction_band_eV": 3.44, "kind": "hole localised at the defect"}], "formation_energy_with_fermi_level_at_valence_band_top_eV": {"+1": 0.6, "0": 1.16, "-1": 2.34}, "formation_energy_with_fermi_level_in_mid_gap_eV": 0.03, "growth_for_these_energies": {"favours_the_defect": "most", "chemical_potentials_from_elements_at_0_K_eV": {"Li": -2.58, "Ca": -5.72}, "in_equilibrium_with": ["O₂ gas at 1000 K and 1 bar", "solid Sr₃WO₆ from the Materials Project", "solid Sr₂WO₅ from our own calculations", "solid Li₄WO₅ (structure by analogy)"]}, "unpaired_electrons": {"+1": 0, "0": 1, "-1": 0}, "capture_of_a_carrier": {"charge_before": 0, "captures": "electron", "zero_phonon_line_eV": 3.44, "relaxation_energy_eV": 1.41, "mean_phonon_energy_meV": 47, "huang_rhys_factor": 29.7, "classical_barrier_to_nonradiative_capture_eV": 0.74, "emission_peak_if_radiative_eV": 2.04, "emission_width_at_300_K_eV": 0.71}}, "ground_state": {"method": "r²SCAN", "program": "our DFT code", "energy_above_hull_meV_per_atom": 0, "magnetic_order": "none"}, "notes_on_the_results": {"notes": ["Aligned by the mean electrostatic potential, HSE06's valence-band top lies 0.75 eV below r²SCAN's, and its conduction-band bottom 0.39 eV above r²SCAN's, whose gap is 3.49 eV with the supercell's settings. These values leave out spin–orbit coupling, which narrows the ground state's gap by 0.04 eV. Unless it is said below, a deep level stays put while those edges move, so its depth changes by that edge's shift.", "The level (+1/0) isn't settled, since if the localised hole comes out too deep, it comes out too near the valence band. The crossing (+1/−1) doesn't depend on that, and lies 0.87 eV above the valence-band top. At the level (0/−1) the hole is localised on a single O (one with 1 Li, 3 Sr and 1 W neighbours). Its energy is taken from the orbital that it empties, in the distorted cell with that orbital filled, since r²SCAN would spread it out, and moves with the valence-band top from r²SCAN to HSE06.", "At a charge of −1, it has 6 O at 2.23 to 2.31 Å, where Ca had 6 O at 2.30 Å. At a charge of +1, it has 5 O at 2.03 to 2.35 Å, where Ca had 6 O at 2.30 Å (of which 1 O is now 2.50 Å away), and lies 0.3 Å off the site, and 2 O atoms have moved 0.6 to 0.8 Å off their sites, and two O have formed a bond of 1.52 Å. At a charge of 0 the defect has the localised hole. 77% of its orbital is on one O, with 14% in all on two more O nearby. The first O's bond to W, of 1.91 Å, lengthens by 0.21 Å, its bond to Li, of 2.30 Å, lengthens by 0.15 Å, and its 3 bonds to Sr, of 2.50 to 2.82 Å, change by between −0.01 and +0.06 Å.", "At a charge of 0 the defect can capture an electron from the conduction-band bottom, which frees 3.44 eV. The atoms then move, by 4.0 amu^½ Å in mass-weighted distance, and give 1.41 eV to phonons, so the emission peaks at 2.04 eV. Of that relaxation, 0.36 eV is the correction for the cell's size, mostly for the ions' polarisation beyond it. The motion and its forces are only those within the cell. By the forces that set off that motion, the phonons' mean energy is 47 meV, and so the Huang–Rhys factor is 30. That makes the band 0.61 eV wide at half its height in the cold, and 0.71 eV at 300 K. The two states' parabolas cross 0.74 eV up, which is the classical barrier to capture without light. Any error in HSE06's gap passes into these energies. Stiff modes rule the phonons' mean energy, so the Huang–Rhys factor is a lower bound. The electron is taken from its band's edge, though by this method it first traps itself in this crystal, by 0.39 eV, which would lower the zero-phonon line by as much. In our tests in GaN, this method's emission peaks were 0.15 to 0.9 eV too low.", "By this method a hole also traps itself in the perfect crystal, by 0.88 eV, so no more than the rest of its depth binds it to the defect.", "These numbers aren't settled, and are only for information. Counted from the valence-band top, the runs put the level (+1/0) at 0.56 eV.", "O₂ is taken as no richer than at 1000 K and 1 bar, and all else is at 0 K. With the Fermi level less than 2.29 eV below the conduction-band bottom its energy is below zero, so it would form until it had pushed the Fermi level back."]}, "run_times": {"this_property": ["Our DFT code, r²SCAN single point (20 atoms, 36 k-points): 10 s on 4 vCPUs (Intel Xeon).", "Our DFT code, HSE06 single point with band energies (20 atoms, 24 k-points, bands at 5 k-points): 2.0 min on 16 vCPUs (AMD EPYC).", "Our DFT code, r²SCAN single point with band energies (20 atoms, 64 k-points, bands at 4 k-points): 17 s on 4 vCPUs (AMD EPYC).", "Our DFT code, r²SCAN DFPT Γ-point phonons, permittivity and Born charges with their ground state (20 atoms, 36 k-points, further k-points of its own for the field's response): 57 s on 16 vCPUs (AMD EPYC).", "pydefect, finite-size charge corrections, 15 runs: 2 to 3 s each on 4 vCPUs (AMD EPYC), summing to 39 s.", "Its runs, timed or not, include those on the perfect crystal, and any on an element, but not those behind its hull of competing phases."]}}